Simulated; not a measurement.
{"formula": "Ca3Ga4Ge2", "space_group": "P-62m", "property": "plasma frequency and Fermi velocity", "method": {"name": "r²SCAN", "program": "The DFT code and BoltzTraP2 26.3.1", "known_error": "In our tests on 28 metals, its plasma frequencies missed the measured ones by 13% in the median and were mostly too high, most of all in the magnets Fe and FeSn, at 1.7 and 2.6 times the measured."}, "notes": ["BoltzTraP2 interpolated the bands from 96 irreducible k-points. The sums over the Fermi surface are at 300 K, without spin–orbit coupling. The plasma frequency is Drude's, unscreened. All electrons are taken to have one mean free path λ, which isn't calculated. Correlations that make electrons heavier are left out."], "structure": {"cell": {"a": 7.123, "c": 4.348}, "sites": [["Ca", "3f", 0.4128, 0, 0], ["Ga", "1a", 0, 0, 0], ["Ga", "3g", 0.7509, 0, 0.5], ["Ge", "2d", "1/3", "2/3", 0.5]], "relaxed_in": "r²SCAN", "starting_structure": "a calculated one from the Alexandria database"}, "values": {"plasma_frequency_eV": 4.12, "rms_fermi_velocity_1e5_m_per_s": 6.28, "resistivity_times_mean_free_path_1e-16_ohm_m2": 19.6, "lowest_plasma_frequency_eV": 3.72, "highest_plasma_frequency_eV": 4.82, "resistivity_times_mean_free_path_along_best_axis_1e-16_ohm_m2": 14.4, "resistivity_times_mean_free_path_along_worst_axis_1e-16_ohm_m2": 23.9}, "ground_state": {"method": "r²SCAN", "program": "dft", "energy_above_hull_meV_per_atom": 76, "magnetic_order": "none"}, "notes_on_the_results": {"notes": ["The plasma frequency is 3.72 eV in the ab plane and 4.82 along c, with a root mean square of 4.12. On their own k-mesh, these sums have 0.35 states per eV and atom at the Fermi level.", "The resistivity times λ is 23.9 × 10⁻¹⁶ Ω m² in the ab plane and 14.4 along c, with a harmonic mean of 19.6.", "The remaining notes are on the crystal's structure and ground state.", "Another structure of this formula, one from Alexandria in space group C2/m, lies 72 meV per atom below the crystal."]}, "run_times": {"this_property": ["r²SCAN single point with band energies, 2 runs (9 atoms, 324 k-points): 26 s (bands at 48 k-points) and 36 s (bands at 96 k-points) on 4 vCPUs (Intel Xeon).", "r²SCAN single point with band energies (9 atoms, 324 k-points, bands at 320 k-points): 18 s on 16 vCPUs (AMD EPYC).", "BoltzTraP2, band interpolation and Boltzmann transport, 2 runs (9 atoms, 5 bands): 9 s (48 irreducible k-points) and 9 s (96 irreducible k-points) on 4 vCPUs (AMD EPYC).", "Together these used 10 vCPU-minutes."]}}